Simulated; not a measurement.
{"reaction": "[Sn(HSO₄)(H₂O)₄]⁺ ⇌ [Sn(SO₄)(H₂O)₃] + H₂O + H⁺", "what": "Loss of a proton from Sn(II) with 1 × sulfate, at a net charge of +1", "ligand": {"name": "sulfate", "as_a_neutral_molecule": "H₂SO₄", "SMILES_without_its_movable_protons,_and_with_its_donors_numbered": "[O-:1]S([O-:2])(=[O:3])=[O:4]"}, "about": "An equilibrium in water at 25 °C and infinite dilution, of the sort that decides what wet etches, cleans and polishes dissolve and keep in solution. A complex here has one central atom, and is given in its lowest form found, with whatever number of bound waters that has. Ions and ligands are crossed to fill series, so many of these species would really precipitate, polymerise or react further, or form too slowly to be seen, and none of that is considered.", "series": ["Loss of a proton from M(II) with 1 × sulfate, at a net charge of +1", "Loss of a proton from Sn(II) with 1 × L, at a net charge of +1", "Loss of a proton from Sn(II) with n × sulfate, at a net charge of +3 − 2n", "Loss of a proton from Sn(II) with 1 × sulfate, at a net charge of q"], "method": {"solvent": "There are two models of the water, both inside a continuum. The fuller one gives each solute 12 explicit outer waters, beyond any that are bound to its centre. The other has no outer waters. The continuum has no hydrogen bonds, and hydrates small or highly charged ions too weakly, so without outer waters a reaction that neutralises charge is often too favourable by many powers of ten.", "structures": "The learned potential OrbMol-v2, with a cheap continuum and corrections from DFT, searched the number of bound waters, the donors, the protons' places, the shape and the conformation. The lowest forms were then relaxed in B3LYP-D4 by PySCF, in C-PCM water with SMD's radii, with def2-SVP on H to F, def2-TZVP on heavier atoms (less the main groups' f functions), and diffuse functions on N, chalcogens and halogens. They were ranked by their free energy in ωB97M-V, the main method, less 8 kJ/mol for each bound water, which is our estimate of its gain from outer waters. The lowest was given outer waters, as were any close second and any likely form with one or two more bound waters, which may last only among outer ones. The lowest of those was then taken, by that method and the potential's vibrations, or by DFT's own where those were in doubt. It's used in every method. The model with no outer waters uses the form from which that cluster was begun, which needn't be its own lowest. Except under its clusters, a species is described below as it is with no outer waters.", "outer_waters": "The learned potential searched about 250 arrangements of the outer waters on that form, and B3LYP-D4 relaxed the whole of the likeliest cluster in which the solute keeps its protons and ligands. Its vibrations are from one-sided differences of DFT's forces, less the potential's estimate of their anharmonic error. A solute X has the chemical potential of X(H₂O)₁₂, less that of (H₂O)₁₂ at a twelfth of the liquid's concentration. One minimum so stands for the liquid's many arrangements. Bound waters may come off as it relaxes, which leaves more than 12 outer ones, and those further ones are subtracted at water's own chemical potential. The solute's conformation isn't searched again among the waters, so it may keep an inner hydrogen bond that they would really open. A free ligand, or an ion with only water's ligands, usually has the mean of two or three independent searches. Any CCSD(T) value with outer waters is ωB97M-V's, plus what CCSD(T) changes in the reaction without them, in which each proton is for this counted as H₃O⁺ less H₂O. There is none if a species has another form among the waters.", "free_energies": "All methods share the terms for nuclear motion: a rigid rotor with B3LYP-D4's unscaled harmonic vibrations, from differences of its forces, with Grimme's free-rotor entropy for modes under about 100 cm⁻¹. Small imaginary wavenumbers, which waters' nearly free turns often give, count as real. The terms include the spin's multiplicity and the symmetry number, which for a complex and its clusters is that of its donors on the nearest ideal polyhedron, halved if it's chiral and its ligand isn't. A linear complex has the whole molecule's, if that is larger. Other forms, conformers and orbital degeneracy aren't counted. Solutes are at 1 mol/L, and water is the pure liquid.", "energies": "Final energies are single points by PySCF, in the def2-TZVPD basis with density fitting, in SMD's continuum of water at 25 °C, with SMD18's radii for Br and I and at least 2 Å for each metal. Elements past Kr have def2's scalar-relativistic core potentials, and there is no other relativity, no spin–orbit coupling and no counterpoise correction. The second continuum is C-PCM, with 1.2 times the van der Waals radii (1.32 Å for H, and at least 2.4 Å for metals) and no surface tensions. The values in a vacuum are on the same structures. There most ions with two or more negative charges don't bind their last electrons, which only the basis holds in. CCSD(T) is a composite estimate of its basis limit in a vacuum, with ωB97M-V's solvation energy added: Hartree–Fock in quadruple zeta, MP2's correlation extrapolated from triple and quadruple zeta (both by PySCF), and Psi4's DLPNO-CCSD(T) less its local MP2 in triple zeta, with its normal cut-offs, but for a tight one on pairs and looser ones on triples. The bases are jun-cc-pV(n+d)Z for H, B to F and Al to Cl, cc-pwCVnZ for the d block, and aug-cc-pwCVnZ less its highest diffuse shell for the heavier p block, with core potentials from Cu on. The d block's outer cores and the heavier p block's d shells are correlated, and other cores are frozen. On 14 small reactions of ours, the local approximation was 0.014 eV (0.6% of their mean size) from canonical CCSD(T) on average, and at most 0.04 eV (3%), and bound every complex a little too weakly.", "water": "With outer waters, a water molecule's chemical potential is the step from (H₂O)₁₂ to (H₂O)₁₃, by the means of about 16 searches of each. Without them, it's that of one molecule in the continuum, at 55.34 mol/L.", "protons": "With outer waters, the proton's chemical potential is calculated, as the step from (H₂O)₁₂ to H⁺(H₂O)₁₂. Without them it isn't calculated: its hydration free energy is −1112.5 kJ/mol, which Tissandier and colleagues derived from measurements (as given by Kelly, Cramer and Truhlar, J. Phys. Chem. B 111, 408).", "properties": "Charges, spins and Wiberg's bond orders are of ωB97M-V's orbitals in SMD, in intrinsic atomic orbitals that are built on the free atoms' Hartree–Fock orbitals. The frontier levels are that calculation's too, where the lowest empty one is often a diffuse state, and the dipole is about the centre of mass.", "tests": "Of 464 species that were searched again with twice the starts, 13 came out over 14 kJ/mol lower with outer waters, which is 2.5 powers of ten in a constant, and 13 as much higher. The largest fall was 25 kJ/mol. Of 925 searches of outer waters on ions that had several, 1 ended over 25 kJ/mol above their middle one, or the lower of two. Such a stray is left out, but wouldn't be noticed in a complex with a ligand, which nearly always has only one. In 189 reactions with no outer waters, ωB97M-V/def2-QZVPPD was 2.9 kJ/mol from the main method on average (4.2% of their free energies' mean size). In 189 reactions with no outer waters, ωB97M-V by Psi4 was 0.9 kJ/mol from the main method on average (1.3% of their free energies' mean size).", "runs": "The runs below include those on rival forms, whose warnings needn't apply to the forms that are used."}, "results": [{"model": "with 12 outer waters", "equation": "[Sn(HSO₄)(H₂O)₄]⁺ ⇌ [Sn(SO₄)(H₂O)₃] + H₂O + H⁺", "known_error": "Against 183 pKa values of complexes and oxoacids that were measured, or follow from measured constants, ωB97M-V's values with 12 outer waters were 1.6 powers of ten off on average (26% of their mean size), with a mean error of −0.3. The other methods' average misses were: PBE0-D3(BJ) 2.2, r²SCAN-D4 2.6, CCSD(T) 2.1 (on 81). Between like-charged cases that differ only in the ion or the ligand, the 1548 changes were off by 55% of their measured mean size, and 90% of the 1221 of a power of ten or more had the right sign. Within one oxidation state, the 563 changes were off by 80% of their measured mean size, and 85% of the 362 of a power of ten or more had the right sign. The check of ωB97M-V, whose marks were 2 powers of ten, 50% and 85%, was missed. For the 50 with this case's charges, the mean error was −0.1, with a standard deviation of 2.5. For the 5 with this ion, the mean error was −0.6, with a standard deviation of 1.8. Too few have this ligand to give an error for those.", "scatter": "Independent searches of one solute's outer waters scatter by about 6 kJ/mol, which here is a standard deviation of about 1.4 in the value.", "pKa": {"ωB97M-V": -2.2, "PBE0-D3(BJ)": -4.1, "r²SCAN-D4": -2.8, "CCSD(T)": -2.7}, "agreement": "The 4 methods agree in sign, and span 1.9, or 86% of ωB97M-V's value. They share the structures and the model of the water, whose errors aren't in that spread."}, {"model": "with no outer waters", "equation": "[Sn(HSO₄)(H₂O)₄]⁺ ⇌ [Sn(SO₄)(H₂O)₃] + H₂O + H⁺", "known_error": "Against 184 pKa values of complexes and oxoacids that were measured, or follow from measured constants, ωB97M-V's values with no outer waters were 3.7 powers of ten off on average (61% of their mean size), with a mean error of −1.6. The other methods' average misses were: PBE0-D3(BJ) 3.7, r²SCAN-D4 3.6, LC-ωPBE-D3(BJ) 3.8, CCSD(T) 4.3 (on 98). Between like-charged cases that differ only in the ion or the ligand, the 1583 changes were off by 91% of their measured mean size, and 87% of the 1256 of a power of ten or more had the right sign. Within one oxidation state, the 564 changes were off by 118% of their measured mean size, and 85% of the 363 of a power of ten or more had the right sign. The check of ωB97M-V, whose marks were 2 powers of ten, 50% and 85%, was missed. For the 50 with this case's charges, the mean error was −2.6, with a standard deviation of 3.1. For the 5 with this ion, the mean error was −3.4, with a standard deviation of 1.6. Too few have this ligand to give an error for those.", "pKa": {"ωB97M-V": -8.4, "PBE0-D3(BJ)": -5.8, "r²SCAN-D4": -6.8, "LC-ωPBE-D3(BJ)": -6.8, "CCSD(T)": -7.2}, "agreement": "The 5 methods agree in sign, and span 2.6, or 31% of ωB97M-V's value. They share the structures and the model of the water, whose errors aren't in that spread.", "in_another_continuum": {"ωB97M-V in C-PCM": -10.5}}], "free_energy's_parts_kJ_per_mol": {"ωB97M-V energy in a vacuum": 888.9, "ωB97M-V SMD solvation": 248.1, "the protons' cited hydration": -1112.5, "B3LYP-D4 nuclear motion, with spin and symmetry": -72.2, "total with no outer waters": -47.7, "ωB97M-V change to the model with outer waters": 35.0, "total with 12 outer waters": -12.7}, "species": [{"species": "[Sn(HSO₄)(H₂O)₄]⁺", "spin": "singlet", "coordination_number": 5, "shape": "irregular, and nearest to square pyramidal", "bonds_to_the_centre": [{"donor": "sulfuryl O of HSO₄", "B3LYP-D4_lengths_Å": [2.49], "ωB97M-V_bond_orders": [0.26]}, {"donor": "H₂O", "B3LYP-D4_lengths_Å": [2.36, 2.404, 2.454, 2.681], "ωB97M-V_bond_orders": [0.33, 0.28, 0.27, 0.17]}], "ωB97M-V_charges_e": {"Sn": 1.25, "HSO₄": -0.83, "H₂O, on average": 0.14}, "the_ligands'_movable_protons_are_on": {"sulfuryl O": 1}, "most_positive_proton": {"on": "O", "ωB97M-V_charge_e": 0.444, "B3LYP-D4_bond_length_Å": 0.974}, "ωB97M-V_levels_eV": {"highest filled": -10.305, "lowest empty": 0.475}, "ωB97M-V_dipole_D": 26.67, "ωB97M-V_SMD_solvation_energy_kJ_per_mol": -503.8, "CCSD_T1_diagnostic": 0.0142, "B3LYP-D4_zero_point_energy_kJ_per_mol": 331.3, "symmetry_number": 1, "searched": {"relaxations by the learned potential": 220, "constitutions ranked by DFT": 21, "forms that DFT began to relax": 9}, "other_forms": [{"form": "[Sn(HSO₄)(H₂O)₃]⁺", "spin": "singlet", "shape": "seesaw", "donors": {"sulfuryl O of HSO₄": 1, "H₂O": 3}, "the_ligands'_movable_protons_are_on": {"sulfuryl O": 1}, "free_energy_above_it_with_no_outer_waters_kJ_per_mol": {"ωB97M-V": -8.1, "PBE0-D3(BJ)": -8.1, "r²SCAN-D4": -6.3, "LC-ωPBE-D3(BJ)": -12.6}}], "B3LYP-D4_harmonic_wavenumbers_cm⁻¹": "8 43 65 80 82 95 102 108 122 124 139 186 191 202 236 241 309 334 359 370 380 408 421 423 550 554 560 572 590 624 644 737 790 832 1004 1111 1219 1308 1540 1572 1577 1582 3334 3350 3654 3732 3746 3764 3774 3810 3828", "B3LYP-D4_atoms_Å": "Sn 0.000 0.000 0.000; O -1.197 1.873 -1.121; S -2.529 2.460 -0.845; O -3.529 1.410 -0.652; O -2.375 3.215 0.553; O -2.910 3.498 -1.769; O -2.203 -0.847 0.019; O -0.979 1.238 1.813; O 0.115 -1.534 1.912; O 1.696 1.507 1.428; H -1.488 0.707 2.452; H 2.447 0.986 1.759; H -2.479 -1.232 0.868; H 0.166 -1.096 2.779; H -2.854 -0.128 -0.192; H -0.204 1.593 2.292; H 0.882 -2.132 1.879; H 2.094 2.221 0.903; H -1.930 2.603 1.197", "forms_compared_with_outer_waters": {"about": "Each is from its own search, and as DFT left it. Their free energies are by ωB97M-V and the learned potential's vibrations, and are unsure by about 10 kJ/mol. ", "forms": [{"form": "[Sn(HSO₄)(H₂O)₄]⁺", "spin": "singlet", "shape": "square pyramidal", "donors": {"sulfuryl O of HSO₄": 1, "H₂O": 4}, "the_ligands'_movable_protons_are_on": {"sulfuryl O": 1}, "free_energy_kJ_per_mol": 0}, {"form": "[Sn(HSO₄)(H₂O)₃]⁺", "spin": "singlet", "shape": "seesaw", "donors": {"sulfuryl O of HSO₄": 1, "H₂O": 3}, "the_ligands'_movable_protons_are_on": {"sulfuryl O": 1}, "free_energy_kJ_per_mol": 9}]}, "its_clusters_with_outer_waters": [{"hydrogen_bonds_given_to_the_outer_waters": 7, "hydrogen_bonds_taken_from_them": 3, "ωB97M-V_charge_on_them_e": 0.47, "B3LYP-D4_bonds_to_the_centre_Å": {"sulfuryl O of HSO₄": [2.659], "H₂O": [2.27, 2.441, 2.464, 2.543]}, "ωB97M-V_chemical_potential_less_that_with_no_outer_waters_kJ_per_mol": -23.0}], "the_first_cluster's_B3LYP-D4_atoms_Å": "Sn 0.000 0.000 0.000; O -1.394 0.208 -2.255; S -2.516 1.136 -2.469; O -3.571 0.938 -1.468; O -1.923 2.591 -2.188; O -2.983 1.198 -3.833; O -2.325 -0.625 0.523; O -0.951 2.044 0.272; O 0.323 0.308 2.400; O 1.847 1.591 -0.725; H -1.653 2.103 1.000; H 2.315 1.875 0.100; H -2.514 -0.490 1.483; H 0.413 1.253 2.696; H -2.950 -0.070 0.009; H -0.331 2.814 0.459; H 1.212 -0.091 2.602; H 1.595 2.425 -1.181; H -1.553 2.590 -1.260; O 3.006 2.199 1.686; H 3.747 2.821 1.741; H 2.290 2.579 2.243; O -2.690 2.341 2.212; H -2.283 3.031 2.793; H -2.676 1.500 2.721; O -2.261 -0.174 3.209; H -1.278 -0.164 3.158; H -2.506 -0.737 3.959; O -1.439 4.311 3.631; H -1.680 4.390 4.567; H -1.717 5.168 3.207; O -4.129 3.367 0.098; H -4.053 2.631 -0.538; H -3.766 2.983 0.927; O 0.835 2.818 3.325; H 1.162 2.724 4.232; H 0.052 3.420 3.395; O 0.375 4.272 0.648; H 0.932 4.340 -0.163; H 0.966 4.311 1.415; O 2.909 -0.414 2.616; H 3.312 -0.516 3.492; H 3.141 0.499 2.327; O -2.342 6.526 2.365; H -1.755 7.298 2.374; H -2.325 6.200 1.431; O 1.363 4.127 -1.856; H 0.558 4.564 -2.240; H 2.128 4.586 -2.234; O -2.120 5.318 -0.101; H -1.299 4.896 0.231; H -2.807 4.609 -0.092; O -0.995 5.254 -2.685; H -1.430 5.398 -1.813; H -1.408 4.429 -2.995"}, {"species": "[Sn(SO₄)(H₂O)₃]", "spin": "singlet", "coordination_number": 4, "shape": "distorted seesaw", "bonds_to_the_centre": [{"donor": "sulfuryl O of SO₄", "B3LYP-D4_lengths_Å": [2.179], "ωB97M-V_bond_orders": [0.48]}, {"donor": "H₂O", "B3LYP-D4_lengths_Å": [2.311, 2.467, 2.519], "ωB97M-V_bond_orders": [0.36, 0.27, 0.23]}], "ωB97M-V_charges_e": {"Sn": 1.22, "SO₄": -1.52, "H₂O, on average": 0.1}, "most_positive_proton": {"on": "O", "ωB97M-V_charge_e": 0.432, "B3LYP-D4_bond_length_Å": 0.973}, "ωB97M-V_levels_eV": {"highest filled": -10.157, "lowest empty": 0.493}, "ωB97M-V_dipole_D": 19.37, "ωB97M-V_SMD_solvation_energy_kJ_per_mol": -224.9, "CCSD_T1_diagnostic": 0.0152, "B3LYP-D4_zero_point_energy_kJ_per_mol": 237.8, "symmetry_number": 1, "searched": {"relaxations by the learned potential": 660, "constitutions ranked by DFT": 52, "forms that DFT began to relax": 14}, "other_forms": [{"form": "[Sn(SO₄)(H₂O)₂]", "spin": "singlet", "shape": "trigonal pyramidal", "donors": {"sulfuryl O of SO₄": 1, "H₂O": 2}, "free_energy_above_it_with_no_outer_waters_kJ_per_mol": {"ωB97M-V": 1.3, "PBE0-D3(BJ)": -0.1, "r²SCAN-D4": 2.9, "LC-ωPBE-D3(BJ)": -2.0}}], "B3LYP-D4_harmonic_wavenumbers_cm⁻¹": "47 70 84 121 131 145 155 169 185 198 221 254 288 356 406 415 440 447 520 538 572 585 611 668 854 863 960 990 1079 1171 1578 1578 1582 3068 3297 3739 3766 3789 3818", "B3LYP-D4_atoms_Å": "Sn 0.000 0.000 0.000; O 1.601 -1.359 -0.581; S 1.558 -2.681 -1.375; O 2.932 -3.091 -1.631; O 0.820 -3.660 -0.547; O 0.816 -2.401 -2.631; O -1.077 -0.737 -1.907; O 1.199 1.277 -1.810; O -0.858 -2.134 0.894; H -1.924 -1.184 -1.737; H 1.398 0.732 -2.590; H -0.362 -2.855 0.421; H -1.800 -2.287 0.713; H 0.688 2.031 -2.151; H -0.474 -1.418 -2.337", "its_clusters_with_outer_waters": [{"hydrogen_bonds_given_to_the_outer_waters": 3, "hydrogen_bonds_taken_from_them": 5, "ωB97M-V_charge_on_them_e": 0.03, "B3LYP-D4_bonds_to_the_centre_Å": {"sulfuryl O of SO₄": [2.22], "H₂O": [2.287, 2.434, 2.492]}, "ωB97M-V_chemical_potential_less_that_with_no_outer_waters_kJ_per_mol": -4.1}], "the_first_cluster's_B3LYP-D4_atoms_Å": "Sn 0.000 0.000 0.000; O 1.865 -1.204 -0.038; S 2.206 -2.507 -0.753; O 3.634 -2.760 -0.587; O 1.373 -3.583 -0.186; O 1.858 -2.298 -2.192; O -0.374 -0.842 -2.093; O 1.522 1.443 -1.345; O -0.777 -2.158 0.814; H -1.216 -1.373 -2.245; H 2.078 0.964 -2.026; H -0.140 -2.853 0.536; H -1.677 -2.447 0.494; H 1.022 2.113 -1.839; H 0.387 -1.444 -2.318; O 3.001 0.063 -3.102; H 2.718 0.292 -4.021; H 2.603 -0.817 -2.920; O 1.436 -1.983 -6.576; H 1.737 -1.091 -6.298; H 0.454 -1.920 -6.508; O -1.125 -4.016 -4.218; H -0.133 -3.989 -4.359; H -1.453 -4.789 -4.701; O 6.965 -2.253 -3.677; H 6.398 -1.754 -3.039; H 7.751 -1.699 -3.789; O -1.301 -1.733 -6.028; H -1.355 -2.477 -5.395; H -1.167 -0.933 -5.474; O -3.169 -2.954 -0.111; H -3.058 -2.729 -1.065; H -3.905 -2.404 0.199; O -0.607 0.550 -4.510; H -0.516 0.196 -3.597; H -1.183 1.326 -4.435; O 1.919 0.594 -5.556; H 2.139 1.379 -6.079; H 0.991 0.722 -5.239; O 5.351 -0.895 -1.900; H 4.839 -1.563 -1.397; H 4.661 -0.427 -2.418; O 1.519 -3.807 -4.502; H 1.738 -3.331 -3.674; H 1.601 -3.134 -5.222; O -2.510 -2.264 -2.678; H -3.121 -1.770 -3.246; H -2.093 -2.948 -3.259; O -0.620 -5.090 -1.545; H -0.811 -4.701 -2.419; H 0.088 -4.533 -1.166"}], "run_times": ["a search by a learned potential (OrbMol-v2, with a cheap continuum), with single points and forces by B3LYP-D4 in C-PCM water in PySCF, 3 runs (15 to 19 atoms): 157 to 469 s each on 16 vCPUs (AMD EPYC, Intel Xeon).", "relaxation of the likeliest forms by B3LYP-D4 in C-PCM water, in PySCF, 4 runs (15 to 19 atoms): 199 to 607 s each on 8 vCPUs (AMD EPYC, Intel Xeon).", "a search by a learned potential (OrbMol-v2, with a cheap continuum), with single points by B3LYP-D4 in C-PCM water in PySCF (3 atoms): 18 s on 8 vCPUs (AMD EPYC).", "relaxation of the likeliest forms by B3LYP-D4 in C-PCM water, in PySCF (3 atoms): 17 s on 4 vCPUs (AMD EPYC).", "vibrations by B3LYP-D4 in C-PCM water, in PySCF (3 atoms): 5 s on 4 vCPUs (AMD EPYC).", "def2-TZVPD single points in PySCF, in four functionals in SMD water, and in ωB97M-V also in C-PCM and a vacuum, 7 runs (3 to 19 atoms): 11 to 667 s each on 4 vCPUs (AMD EPYC, Intel Xeon).", "vibrations by B3LYP-D4 in C-PCM water, in PySCF, 4 runs (12 to 19 atoms): 121 to 337 s each on 16 vCPUs (AMD EPYC).", "a search of outer waters by a learned potential (OrbMol-v2, with a cheap continuum), 3 runs (51 to 55 atoms): 1,097 to 1,700 s each on 32 vCPUs (AMD EPYC).", "relaxation with outer waters by B3LYP-D4 in C-PCM water, in PySCF, 3 runs (51 to 55 atoms): 908 to 1,179 s each on 16 vCPUs (AMD EPYC).", "def2-TZVPD single points in PySCF, in three functionals in SMD water, 2 runs (52 to 55 atoms): 763 to 1,753 s each on 32 vCPUs (AMD EPYC).", "vibrations with outer waters by B3LYP-D4 in C-PCM water, in PySCF, 5 runs (51 to 55 atoms): 1,623 to 2,563 s each on 32 vCPUs (AMD EPYC, Intel Xeon).", "a search by a learned potential (OrbMol-v2, with a cheap continuum), with single points by B3LYP-D4 in C-PCM water in PySCF (18 atoms): 180 s on 16 vCPUs (AMD EPYC).", "a search for forms with more bound waters by a learned potential (OrbMol-v2, with a cheap continuum), with single points by B3LYP-D4 in C-PCM water in PySCF (18 atoms): 39 s on 8 vCPUs (Intel Xeon).", "def2-TZVPD single points in PySCF, in three functionals in SMD water (51 atoms): 1,117 s on 16 vCPUs (Intel Xeon)."]}